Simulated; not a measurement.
{"material": "amorphous Bi₅₉Hf₂₂Nb₁₉ oxide", "family": "optical oxide films and glasses", "design": {"base": "Bi", "second": "Hf", "second_percent": 22, "third": "Nb", "third_percent": 19, "fourth": null, "fourth_percent": 0}, "nominal_atomic_percent": {"Bi": 21.07, "Hf": 7.86, "Nb": 6.79, "O": 64.29}, "method": "One cell of this glass, which learned potentials quenched from the melt and DFT then relaxed. One cell's values scatter about the glass's. Springs kept the hot anions from pairing. So fast a quench leaves more disorder than a real glass has, and the composition may really crystallise or unmix. VASP then calculated the cells in r²SCAN+rVV10 at one k-point, without spin. A cell counts as relaxed if no force is over 0.15 eV/Å. A learned potential proposes how the ions follow a strain or a field, and directions in which it slides are pinned. That can leave one cell's modulus a fifth too high. The moduli are Voigt's averages, an upper bound. Neighbours are counted within 1.32 times the cation's usual distance to its three nearest anions, and their means are over the cations. The mean bond length averages each kind of bond's median. The formation energy is from the elements' crystals and molecules, whose runs had their own cutoff and k-meshes, with no correction. The electrons' responses are plain r²SCAN's. The spectrum is of independent electrons on a finer mesh, with the empty bands raised by HSE06's shift. Tauc's line is fitted where α is 30,000 to 200,000 per cm, and no gap is given where it ends well below the cells' lowest transitions. The index is at 633 nm, from ε∞ in a finite field, with that spectrum's dispersion.", "check_against_measurements": {"summary": "Against measurements on dense films and bulk glasses of oxides and oxynitrides, this method's mean error, and its root-mean-square error in a change, were: density 1% low and 5% (45 cases); Young's modulus 18% low and 21% (29 cases); index 1% high and 3% (34 cases); dielectric constant κ 3% low and 37% (76 cases); Tauc gap 13% low and 23% (31 cases, and 1 with no value). Over amorphous materials of all sorts, they were 1% high and 2% for 50 bond lengths, and 1% high and 13% for 53 coordination numbers. No formation energy or thermal conductivity was compared.", "properties": {"density": {"bar": "met", "least_change_taken_as_resolved": "12%"}, "Young's modulus": {"bar": "missed, with an error in a change of 21% (23% among films), against a bar of 11% and 64% for predicting no change", "least_change_taken_as_resolved": "26%"}, "refractive index": {"bar": "missed, with an error in a change of 4.1% among films, against a bar of 3.5% and 19% for predicting no change", "least_change_taken_as_resolved": "7%"}, "dielectric constant κ": {"bar": "missed, with an error in a change of 37% (45% among films), against a bar of 15% and 90% for predicting no change", "least_change_taken_as_resolved": "57%"}, "Tauc gap": {"bar": "missed, with an error in a change of 23%, against a bar of 9% and 39% for predicting no change", "least_change_taken_as_resolved": "26%"}, "mean bond length": {"bar": "missed, with an error in a change of 2.7% among films, against a bar of 2% and 22% for predicting no change", "least_change_taken_as_resolved": "4%"}, "mean coordination number": {"bar": "missed, with an error in a change of 13% (15% among films), against a bar of 10% and 69% for predicting no change", "least_change_taken_as_resolved": "17%"}}}, "atoms_in_the_cell": {"Bi": 21, "Hf": 8, "Nb": 7, "O": 65}, "density_g_per_cm3": 8.027, "youngs_modulus_gpa": 61.693, "mean_coordination": 5.417, "mean_bond_length_angstrom": 2.165, "formation_energy_ev_per_atom": -2.272, "bulk_modulus_gpa": 57.071, "shear_modulus_gpa": 23.371, "failures": [], "structure_from_the_learned_potential": {"cubic_cell_side_angstrom": 11.656, "positions_angstrom": {"Bi": [[6.446, 6.923, 7.074], [11.535, 1.362, 4.804], [9.307, 3.942, 7.424], [0.613, 4.851, 2.114], [8.76, 6.472, 2.325], [0.98, 4.684, 5.649], [5.793, 3.132, 10.132], [0.991, 5.814, 8.983], [2.468, 2.991, 11.317], [11.592, 0.259, 8.574], [2.666, 2.34, 7.587], [5.193, 0.053, 7.196], [6.249, 9.251, 10.016], [1.541, 8.046, 11.624], [2.762, 8.009, 7.093], [1.605, 8.106, 3.477], [9.812, 7.583, 6.02], [9.306, 1.529, 1.378], [5.685, 0.367, 1.113], [10.16, 4.05, 10.701], [6.039, 4.069, 1.917]], "Hf": [[3.688, 2.135, 4.097], [4.48, 6.192, 10.341], [9.658, 3.985, 4.215], [7.599, 9.358, 3.797], [2.13, 11.426, 2.359], [4.623, 10.463, 4.24], [7.592, 1.273, 4.35], [3.977, 5.839, 3.842]], "Nb": [[2.863, 11.219, 10.392], [8.354, 0.269, 9.982], [9.827, 7.874, 10.793], [6.191, 3.653, 6.004], [10.742, 9.993, 2.226], [8.712, 11.105, 6.88], [5.329, 8.118, 1.866]], "O": [[4.106, 0.614, 5.407], [5.918, 7.089, 9.089], [1.301, 9.524, 1.737], [8.411, 7.351, 7.5], [1.677, 10.727, 8.971], [9.377, 2.047, 3.483], [0.978, 6.833, 7.005], [5.313, 7.72, 11.65], [7.477, 10.669, 8.516], [0.007, 3.424, 3.821], [5.305, 5.056, 5.22], [7.241, 1.576, 2.161], [0.949, 1.164, 6.859], [0.802, 6.982, 1.743], [4.898, 9.883, 6.195], [11.056, 8.082, 9.534], [10.456, 10.537, 7.38], [4.553, 11.612, 9.878], [10.688, 3.061, 5.997], [4.064, 3.876, 2.951], [9.947, 11.428, 10.638], [10.384, 8.838, 0.687], [8.142, 8.402, 10.344], [9.632, 5.362, 5.815], [9.91, 6.061, 11.359], [11.06, 9.061, 3.724], [5.833, 2.437, 4.405], [3.421, 6.95, 5.444], [8.562, 7.523, 4.184], [8.027, 3.113, 5.476], [1.538, 4.098, 7.806], [5.612, 6.122, 2.505], [8.005, 4.67, 3.132], [11.634, 0.007, 2.314], [2.492, 0.359, 0.469], [6.584, 11.182, 3.833], [2.654, 10.166, 3.905], [3.55, 7.484, 2.635], [7.139, 10.922, 11.177], [5.207, 2.725, 7.221], [9.0, 10.505, 2.664], [7.956, 1.897, 10.888], [10.631, 5.143, 8.611], [5.704, 8.684, 3.977], [7.226, 8.44, 1.948], [4.676, 9.86, 1.928], [1.868, 1.404, 3.522], [1.951, 5.48, 3.716], [3.113, 9.485, 11.012], [6.997, 4.847, 7.345], [8.278, 9.583, 5.771], [0.604, 4.092, 10.825], [10.005, 3.516, 1.146], [4.133, 0.569, 2.778], [4.961, 2.283, 0.219], [3.782, 4.102, 9.949], [2.892, 6.414, 11.48], [2.641, 3.232, 5.499], [10.566, 5.62, 3.216], [5.942, 4.897, 11.286], [2.11, 1.606, 9.815], [7.014, 0.549, 6.273], [9.273, 0.45, 5.381], [9.03, 1.006, 8.291], [3.313, 6.7, 8.671]]}}, "structure_relaxed_by_dft": {"cubic_cell_side_angstrom": 11.58, "positions_angstrom": {"Bi": [[6.488, 6.931, 6.955], [11.451, 1.314, 4.784], [9.222, 3.869, 7.393], [0.585, 4.784, 2.045], [8.689, 6.426, 2.28], [0.946, 4.667, 5.612], [5.799, 3.045, 10.011], [0.959, 5.827, 8.951], [2.487, 2.998, 11.259], [11.535, 0.242, 8.539], [2.658, 2.357, 7.563], [5.163, 0.038, 7.194], [6.152, 9.185, 9.942], [1.576, 8.008, 11.532], [2.69, 8.045, 7.021], [1.564, 8.003, 3.462], [9.828, 7.534, 5.986], [9.284, 1.492, 1.39], [5.645, 0.337, 1.104], [10.081, 3.987, 10.626], [6.026, 3.993, 1.858]], "Hf": [[3.662, 2.118, 4.075], [4.47, 6.123, 10.216], [9.604, 3.965, 4.184], [7.558, 9.292, 3.765], [2.098, 11.352, 2.338], [4.575, 10.365, 4.235], [7.545, 1.254, 4.33], [3.952, 5.804, 3.786]], "Nb": [[2.877, 11.2, 10.331], [8.31, 0.258, 9.939], [9.729, 7.802, 10.721], [6.137, 3.643, 5.972], [10.665, 9.932, 2.204], [8.66, 10.999, 6.844], [5.299, 8.049, 1.835]], "O": [[4.076, 0.591, 5.391], [5.877, 7.064, 8.965], [1.245, 9.489, 1.71], [8.447, 7.319, 7.516], [1.734, 10.62, 8.913], [9.331, 2.019, 3.481], [0.89, 6.825, 6.948], [5.283, 7.656, 11.533], [7.411, 10.619, 8.468], [0.018, 3.392, 3.789], [5.239, 5.053, 5.207], [7.185, 1.571, 2.162], [0.966, 1.122, 6.822], [0.759, 6.937, 1.668], [4.818, 9.756, 6.199], [11.04, 8.011, 9.529], [10.403, 10.415, 7.338], [4.561, 0.099, 9.828], [10.644, 3.03, 5.966], [4.038, 3.841, 2.903], [9.897, 11.348, 10.632], [10.258, 8.743, 0.707], [8.067, 8.365, 10.24], [9.599, 5.322, 5.796], [9.771, 5.996, 11.31], [10.965, 9.031, 3.728], [5.792, 2.432, 4.386], [3.334, 6.963, 5.348], [8.508, 7.467, 4.155], [7.981, 3.091, 5.452], [1.499, 4.101, 7.758], [5.599, 6.086, 2.473], [7.946, 4.596, 3.106], [11.521, 0.054, 2.276], [2.467, 0.434, 0.472], [6.516, 11.1, 3.821], [2.607, 10.074, 3.889], [3.502, 7.439, 2.559], [7.094, 10.839, 11.132], [5.18, 2.697, 7.209], [8.925, 10.486, 2.644], [7.884, 1.902, 10.816], [10.526, 5.097, 8.613], [5.669, 8.592, 3.962], [7.193, 8.402, 1.911], [4.651, 9.8, 1.934], [1.846, 1.384, 3.522], [1.935, 5.461, 3.65], [3.194, 9.502, 11.018], [6.986, 4.83, 7.288], [8.179, 9.488, 5.758], [0.606, 4.101, 10.773], [10.018, 3.5, 1.187], [4.088, 0.549, 2.768], [4.925, 2.304, 0.228], [3.774, 4.06, 9.805], [2.896, 6.307, 11.384], [2.652, 3.238, 5.471], [10.503, 5.605, 3.205], [5.958, 4.852, 11.135], [2.041, 1.594, 9.753], [6.984, 0.553, 6.253], [9.227, 0.405, 5.34], [9.034, 0.995, 8.258], [3.256, 6.748, 8.619]]}}, "run_times": ["melt and quench on the learned potential PET-MAD-S 1.6 (with VASP's single points, to correct its pressure), 6 runs (100 to 101 atoms): 7,507 to 10,916 s each on 4 vCPUs (AMD EPYC).", "r²SCAN+rVV10 relaxation in VASP, 6 runs (100 to 101 atoms): 635 to 1,963 s each on 16 vCPUs (AMD EPYC, Intel Xeon).", "r²SCAN response to a field in VASP, 4 runs (100 to 101 atoms): 1,142 to 4,725 s each on 16 vCPUs (AMD EPYC, Intel Xeon).", "r²SCAN response to a field in VASP (again, by damped steps, as the Born charges had missed their sum rule), 2 runs (100 to 101 atoms): 2,448 to 2,619 s each on 16 vCPUs (Intel Xeon).", "r²SCAN+rVV10 force constants in VASP, 3 runs (100 to 101 atoms): 620 to 1,057 s each on 16 vCPUs (AMD EPYC, Intel Xeon).", "r²SCAN+rVV10 elastic constants in VASP, 6 runs (100 to 101 atoms): 1,058 to 1,676 s each on 16 vCPUs (AMD EPYC, Intel Xeon).", "HSE06 levels in VASP, 4 runs (100 to 101 atoms): 283 to 393 s each on 16 vCPUs (AMD EPYC).", "r²SCAN optical spectrum in VASP, 4 runs (100 to 101 atoms): 708 to 1,043 s each on 16 vCPUs (AMD EPYC).", "r²SCAN response to a field in VASP (again, by damped steps, as the Born charges had missed their sum rule), with no result, 2 runs: 5,186 to 5,941 s each on 16 vCPUs (AMD EPYC)."]}